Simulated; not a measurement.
{"formula": "La3Rh", "space_group": "Pnma", "property": "relaxed structure and formation energy", "method": {"name": "r²SCAN", "program": "dft", "known_error": "On alloys and other crystals with few anions or none in our tests, it missed measured formation enthalpies by 0.05 eV per atom and volumes by 1.5% on average. Its competing phases and elements may have used any of our builds. Put on one zero, their energies agreed within 0.13 meV per atom in nine of ten, but about one magnetic run in fifty ended in another state."}, "notes": ["A learned potential took the relaxation's first steps, and DFT finished it. No distortion of lower symmetry was looked for, except any that an order of spins or orbitals brings, so the crystal may be unstable against one.", "The hull is built from a list of measured and predicted phases of these elements, in the same method. Most of those were relaxed by a learned potential and then loosely by DFT, which in a few left the potential's cell as it was.", "In our tests the cohesive energies of 22 transition metals missed by 0.4 eV per atom on average, and a compound carries its elements' errors in proportion.", "The states at the Fermi level are averaged over about 0.1 eV.", "A label such as La1 counts that element's sites, in the structure's order.", "The formation energy is relative to double hcp La and fcc Rh.", "Our list of phases has no other structure of this formula, so none was compared."], "caution": "Some of these results are doubtful; see the notes after them.", "values": {"formation_energy_eV_per_atom": -0.474, "energy_above_hull_meV_per_atom": 2, "cohesive_energy_eV_per_atom": 4.78, "band_gap_eV": 0.0, "states_at_fermi_level_per_eV_per_atom": 1.0, "unenhanced_sommerfeld_coefficient_mJ_per_K2_per_mol_of_atoms": 2.35, "density_g_per_cm3": 6.81, "volume_Å3_per_atom": 31.69, "magnetic_order": "ferromagnetic", "kind_of_order_is_decided_in_this_method": true, "net_moment_μB_per_formula_unit": 0.61, "dimensions_of_bonding": 3, "is_polar": false, "nearest_neighbours_Å": {"La–Rh": 2.77}, "neighbours": {"La1": "2 Rh at 2.77 and 3.14 Å (146° apart) and 12 La at 3.77 to 4.08 Å [1 more Rh at 4.07 Å]", "La2": "3 Rh (1 at 2.90, 1 at 2.99 and 1 at 3.66 Å, the nearest two 97° apart) and 11 La at 3.58 to 4.08 Å", "Rh": "8 La (6 at 2.77 to 3.14 and 2 at 3.66 Å)"}, "lowest_mixture_of_other_formulas": [{"formula": "La7Rh3", "space_group": "P6_3mc", "share_of_atoms": 0.833, "formation_energy_eV_per_atom": -0.572, "structure_is_from": "the Materials Project"}, {"formula": "La", "share_of_atoms": 0.167}], "energy_above_that_mixture_meV_per_atom": 2}, "structure": {"cell": {"a": 7.35, "b": 10.294, "c": 6.702}, "sites": [["La", "4c", 0.0493, 0.25, 0.1445], ["La", "8d", 0.1598, 0.0686, 0.6716], ["Rh", "4c", 0.3718, 0.25, 0.9301]], "relaxed_in": "r²SCAN", "before_relaxation": {"source": "a calculated one from the Alexandria database", "space_group": "Pnma", "cell": {"a": 7.394, "b": 10.239, "c": 6.599}, "sites": [["La", "4c", 0.0373, 0.25, 0.1501], ["La", "8d", 0.1692, 0.0679, 0.6683], ["Rh", "4c", 0.3731, 0.25, 0.9272]]}}, "notes_on_the_results": {"notes": ["DFT often gives a metal weak moments that the real one lacks, so this one's may not be real."]}, "run_times": {"relaxation_and_ground_state": ["The learned potential PET-MAD, first guess at the structure, which DFT may not use (16 atoms): 13 s on 4 vCPUs (AMD EPYC).", "r²SCAN single point, 2 runs (16 atoms): 19 s (72 k-points, light settings) and 76 s (24 k-points, spin-polarised) on 4 vCPUs (AMD EPYC).", "r²SCAN single point, 10 runs (16 atoms): from 19 s (200 k-points) to 87 s (72 k-points, spin-polarised, light settings) on 16 vCPUs (AMD EPYC), summing to 7.4 min.", "r²SCAN relaxation, 2 runs (16 atoms, 90 k-points): 25 s (6 steps) and 1.7 min (spin-polarised, 7 steps) on 16 vCPUs (AMD EPYC).", "r²SCAN single point with band energies (16 atoms, 180 k-points, bands at 114 k-points, spin-polarised): 83 s on 16 vCPUs (AMD EPYC).", "Together these used 3.0 vCPU-hours."]}}